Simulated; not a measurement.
{"formula": "Ru2ZnSi", "space_group": "Cmcm", "property": "electric field gradients and quadrupole couplings", "method": {"name": "r²SCAN", "program": "dft", "known_error": "In our tests on 74 crystals, 83 quadrupole couplings of various elements lay typically 10% from the measured ones, and within 25% four times in five, though small ones can be far off."}, "notes": ["The gradients are for atoms at rest. Vzz is the tensor's principal value of largest size. A coupling is the size of eQVzz/h, for the isotope's tabulated quadrupole moment Q (Stone, IAEA, INDC(NDS)-0833, 2021)."], "caution": "Some of these results are doubtful; see the notes after them.", "values": {"sites": {"Ru": {"Vzz_1e21_V_per_m2": -2.17, "asymmetry": 0.44, "isotope": "101Ru", "quadrupole_coupling_size_MHz": 24.1, "highest_NQR_line_MHz": 6.98}, "Zn": {"Vzz_1e21_V_per_m2": -1.12, "asymmetry": 0.25, "Vzz_axis": "along b", "isotope": "67Zn", "quadrupole_coupling_size_MHz": 3.3, "highest_NQR_line_MHz": 0.978}, "Si": {"Vzz_1e21_V_per_m2": 1.95, "asymmetry": 0.37}}}, "structure": {"cell": {"a": 6.014, "b": 8.346, "c": 4.087}, "sites": [["Ru", "8g", 0.2302, 0.126, 0.25], ["Zn", "4c", 0, 0.3886, 0.25], ["Si", "4c", 0, 0.8591, 0.25]], "relaxed_in": "r²SCAN", "starting_structure": "a calculated one from the Alexandria database"}, "ground_state": {"method": "r²SCAN", "program": "dft", "energy_above_hull_meV_per_atom": 32, "magnetic_order": "none"}, "notes_on_the_results": {"notes": ["At Ru and Si, a coarser mesh of k-points may change the gradient by up to a quarter, or by 0.04 × 10²¹ V/m² where it is small."]}, "run_times": {"this_property": ["r²SCAN single point with electric field gradients, 2 runs (8 atoms): 6 s (1,936 k-points) and 9 s (3,920 k-points) on 16 vCPUs (AMD EPYC)."]}}